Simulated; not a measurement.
{"formula": "K4Pm3AcO8", "space_group": "R-3m", "property": "band gap", "method": {"name": "HSE06, without phonons or spin–orbit coupling, but for the values that name the coupling", "program": "our DFT code"}, "notes": ["Whether the gap is direct is left open, since the calculated cell is nearly 4 copies of a smaller one, whose bands it folds together.", "Real 4f levels can lie within the gap, and absorb light below it.", "The remaining notes are on the crystal's structure and ground state.", "Pm is calculated as trivalent, with its 4f electrons held in the core, so their moment and levels are left out. Its PAW file is pslibrary's, regenerated with an added f projector that was set by agreement with VASP.", "The ground state's values with spin–orbit coupling are our DFT code's without it, plus the changes that VASP finds in r²SCAN, since our DFT code can't add it with our PAW files that hold 4f electrons in the core."], "caution": "The crystal's structure or ground state is in some doubt; see the notes after the results.", "values": {"band_gap_eV": 4.92, "gap_type": null, "least_direct_gap_eV": null, "band_gap_with_spin_orbit_eV": 4.67}, "structure": {"cell": {"a": 7.315, "c": 18.715}, "sites": [["K", "3a", 0, 0, 0], ["K", "9e", 0.5, 0, 0], ["Pm", "9d", 0.5, 0, 0.5], ["Ac", "3b", 0, 0, 0.5], ["O", "6c", 0, 0, 0.2307], ["O", "18h", 0.1605, 0.8395, 0.1022]], "relaxed_in": "r²SCAN", "starting_structure": "a calculated one from the Alexandria database"}, "ground_state": {"method": "r²SCAN", "program": "our DFT code", "energy_above_hull_meV_per_atom": 13, "band_gap_eV": 3.92, "band_gap_with_spin_orbit_eV": 3.67, "magnetic_order_without_4f_moments": "none"}, "notes_on_the_results": {"notes": ["The gap with spin–orbit coupling is HSE06's, less the 0.25 eV that the coupling takes from the gap in VASP's r²SCAN on this structure. That is only an estimate, and may be too wide, since VASP's band edges weren't searched for. The coupling can't be added in our DFT code, since our PAW files with 4f electrons in the core are only scalar-relativistic.", "The remaining notes are on the crystal's structure and ground state.", "The ground state's band edges weren't searched for again with spin–orbit coupling, so its gap with that may be too wide."], "on_the_method": {"known_error": "In our tests on crystals other than halides to which it gave 4 to 6 eV, HSE06 missed 14 measured band gaps by 0.4 eV on average, nearly always too narrow, and 28 edges of absorption by as much, either way."}}, "run_times": {"this_property": ["Our DFT code, HSE06 single point with band energies (16 atoms, 16 k-points, bands at 2 k-points): 77 s on 16 vCPUs (Intel Xeon)."]}}